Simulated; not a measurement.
{"formula": "La4Rh3Pd", "space_group": "Pmm2", "property": "orbital make-up of the electronic states", "method": {"name": "r²SCAN, with Löwdin's projections of the states", "program": "our DFT code", "known_error": "In our tests on 61 crystals, our DFT code and VASP agreed within 0.05 eV on a centre and 1 point on a share nine times in ten, but another choice of orbitals often changes a share by 10 to 60% of itself, and typically moves a centre by 0.1 eV, or by 0.3 for an early metal's d and 0.7 for a metal's p."}, "notes": ["Our DFT code projects the states on free atoms' orbitals, made orthogonal by Löwdin's method, and our own script averages over energy, so counts and shares are approximate.", "A shell's centre is the mean energy of the middle 80% of its filled states, over all its element's atoms, and its marks are the means around their 10% and 90% points. Its count includes its share of the bonds, so a formally empty shell has one too.", "Energies are from the Fermi level, and states are counted down to −12 eV, or −17 for La 5d. A shell may have gaps between its marks, so its centre is a mean and needn't be a level. Weight in a distant band can pull a mark far out, and the centre too.", "Densities of states are of both spins, and are converged to about 5%, except beside narrow peaks and in dips. Those at the Fermi level are averaged over about 0.1 eV, so beside a steep edge they take in its tail.", "The rest of the states lies in shells that aren't named, such as most elements' outer s, or in no orbital, as between the atoms. Most metals' empty p shells aren't projected on, so their neighbours' counts and shares take in part of that weight.", "The d shell of La is wide enough to take in part of the neighbours' states, so its weight in the filled states and at the Fermi level can be too high.", "The f shell of La is empty in the free atom, so its count is mixed in from other states, and its weight in the filled states and at the Fermi level depends much on the projection."], "values": {"filled_shells": {"La 5d": {"electrons_per_atom": 2.1, "centre_eV": -2.23, "lower_mark_eV": -3.8, "upper_mark_eV": -0.6}, "La 4f": {"electrons_per_atom": 0.2, "centre_eV": -1.92, "lower_mark_eV": -3.4, "upper_mark_eV": -0.6}, "Rh 4d": {"electrons_per_atom": 8.4, "centre_eV": -2.2, "lower_mark_eV": -3.2, "upper_mark_eV": -1.3}, "Pd 4d": {"electrons_per_atom": 9.2, "centre_eV": -3.54, "lower_mark_eV": -4.0, "upper_mark_eV": -2.3}}, "states_at_the_fermi_level_per_eV_per_atom": 0.4, "mean_states_per_eV_per_atom_in_ranges_from_the_fermi_level": {"−1.5 to 0 eV": 0.76, "−0.3 to 0 eV": 0.31, "0 to 0.3 eV": 0.57, "0 to 1.5 eV": 0.8}, "shares_at_the_fermi_level_percent": {"La 5d": 57, "Rh 4d": 12, "La 4f": 6, "Pd 4d": 2, "the rest": 23}, "states_at_the_fermi_level_per_eV_per_atom_of_its_element": {"La 5d": 0.46, "La 4f": 0.046, "Rh 4d": 0.12, "Pd 4d": 0.056}}, "structure": {"cell": {"a": 3.998, "b": 4.278, "c": 11.244}, "sites": [["La", "1a", 0, 0, 0], ["La", "1b", 0, 0.5, 0.2832], ["La", "1c", 0.5, 0, 0.5024], ["La", "1d", 0.5, 0.5, 0.7697], ["Rh", "1a", 0, 0, 0.7369], ["Rh", "1b", 0, 0.5, 0.5491], ["Rh", "1c", 0.5, 0, 0.2315], ["Pd", "1d", 0.5, 0.5, 0.0576]], "relaxed_in": "r²SCAN", "starting_structure": "a calculated one from the Alexandria database"}, "ground_state": {"method": "r²SCAN", "program": "our DFT code", "energy_above_hull_meV_per_atom": 23, "magnetic_order": "none"}, "notes_on_the_results": {"notes": ["Within 1.5 eV of the Fermi level the density of states, per eV and atom and averaged over about 0.1 eV, is highest (1.99) at the lower end of that range. Within 1.5 eV of the Fermi level it is lowest (0.24) at −0.30 eV."]}, "run_times": {"this_property": ["Our DFT code, r²SCAN single point with density of states (8 atoms, 288 k-points, 1,530-point k-mesh for the density of states): 48 s on 16 vCPUs (AMD EPYC)."]}}